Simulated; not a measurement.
{"property": "capture of carriers at a defect's level", "host": "monoclinic HfO₂", "formula": "HfO2", "space_group": "P2_1/c", "defect": "Y on a site of Hf next to an interstitial F", "symbol": "Y_Hf–F_i", "level": "(+1/0)", "method": "Every value is calculated by DFT, and not measured, in our plane-wave PAW DFT code. Each is under its method's name: the screened hybrid HSE06; DD-r²SCAN, which is r²SCAN with a share of 1/ε∞ = 0.22 of unscreened exact exchange; the middle-range hybrid HISS; or plain r²SCAN, whose gap is too narrow. The cell has 144 sites, on r²SCAN's lattice, with one mean-value k-point and smooth cutoffs centred on 510 eV (HSE06 and HISS) and 570 eV (DD-r²SCAN and r²SCAN). Each charge's start came from a search of many sites, shapes and spins in r²SCAN and HSE06, on an earlier build. HSE06 relaxed those starts. To find two states that a downhill path joins, one charge's structure is then given the other charge and relaxed. Each method relaxed both states at those spins, and followed each along the line through the minima, with closed shells kept unpolarised. Lower electronic states were searched for at both minima's structures, and not at the other points. The points take a looser SCF tolerance than the default, which moved a test's energy by under 0.2 meV. Where the carrier leaves its orbital on the defect, the difference of the two curves is extended as a straight line. Levels have Kumagai and Oba's correction (Phys. Rev. B 89, 195205), and count from that method's own band edges. The ions beyond the cell are added, as a second vibration that a point charge displaces, to the relaxation energies, Huang–Rhys factors, light, barriers and cross-sections. Cross-sections follow Alkauskas, Yan and Van de Walle (Phys. Rev. B 90, 075202), on each method's anharmonic curves. All take HSE06's electron–phonon coupling with the bands within 26 meV of the edge, uncorrected for the cell's charge, and a point charge's Sommerfeld factor at HSE06's harmonic mean mass. That analysis is by our own code. There is no spin–orbit coupling, dispersion term, vibrational entropy or narrowing of the gap by vibrations.", "lab_check": {"result": "This kind missed most of the marks that were set before it was compared with measurements. Only its levels passed. The figures are HSE06's, mostly for Si, Ge and GaN, and no gate oxide or silicon nitride was checked.", "levels": "Passed in HSE06 and DD-r²SCAN, and missed in the other two. 55 of 57 were found, and missed by 0.13 eV on average (10% of the gap), and by up to 0.67. DD-r²SCAN's missed by 0.13, HISS's by 0.18 and r²SCAN's by 0.28. Differences within a host missed by 0.14 eV, which is 90% of their mean size, though those over 0.2 eV had the right sign in 93% of pairs. The only three in oxides (Ga₂O₃ and ZnO) were all about 0.4 eV too shallow (34 to 71% of their depth). HSE06's gaps of GaN and AlN are 8% too narrow, and the other hybrids' 5 to 16% too wide. Oxides' gaps may be further off.", "relaxation_energies": "Missed. 20 were too large by 0.17 eV on average (53% of the measured mean), as an offset and not a factor, and the other hybrids' were larger still. In GaN about 0.07 eV of that comes from how the measured ones are defined. Changes within a host were good to 28%, and those over 0.1 eV had the right sign in 96% of pairs. Ten phonon energies were 37% too low, largely as they leave out the ions beyond the cell.", "light": "Missed. All 16 energies were too low, by 0.45 eV on average (17%; DD-r²SCAN's missed by 12% and HISS's by 11%) and by up to 1.3 in ZnO, though changes over 0.2 eV within a host all had the right sign. Ten widths in GaN were within 11% on average, but their order was unreliable.", "cross_sections": "Missed badly. 30 of 44 got a value. The 16 that release under three times their relaxation energy were off by a median factor of 10, and by up to 10⁵. The other 14 were off by a median factor of about 6,000, and by up to 10¹⁰ or more, nearly all too low, as were all 7 at attractive centres.", "barriers": "Missed. The cross-sections' own had a value for only 11, which missed by 0.02 eV on average, or as much as their size. Of the 16 classical barriers on the curves, 8 were under 0.1 eV, and the rest were 0.12 to 2.3 eV. So a high barrier or a small cross-section here doesn't show that the real capture is slow."}, "known_error": "A random sample, of 69 levels of 25 defects, was repeated in HSE06 in a cell about twice as large, at one k-point. In gaps over 2 eV the levels moved by 0.3% of the gap on average, the relaxation energies by 1.5% of their mean and the barriers by 5% of theirs. In narrower gaps those were 1.3%, 7% and 27%, the last mostly in a few cases. Cross-sections typically moved under twofold, but at worst by over 10⁵ (in Ge). By the later, fuller set of those repeats, about one in nine distances between the minima, and one in seven Huang–Rhys factors, moved by 10% or more. Searching 26 crossings in all coordinates changed their barriers by about 20% of their mean, and lowered 5 by over 0.1 eV. In a small cell, VASP's HSE06 repeated 172 sums of the two relaxation energies to 0.3% of their mean in the wider gaps, and to 0.5% in the narrower. In one more it ended in another electronic state, and was 55% higher. A barrier that rests on an extended curve is rough. Searching 61 defects again, with three times the random moves, found a lower state at 7 of their 183 stable charges (4%).", "definitions": "Q is the mass-weighted distance along the straight line from the higher charge's minimum (x = 0) to the lower's (x = 1). A charge's relaxation energy is its energy at the other's structure above its own minimum. Its phonon energy is from the cell's curvature along Q about that minimum, and its Huang–Rhys factor counts the phonons in its relaxation. A barrier on the curves is the least classical energy at which the two states meet, with the carrier at its band's edge. Tunnelling or a crossing off the line can make a real activation energy far lower, and a repulsive centre's field adds to it. Marcus's is (released − λ)²/4λ, for the mean relaxation energy λ, where the two are within twofold. A capture is inverted if it releases more than the final charge's relaxation energy. Light's energies are vertical ones, between the level and that band's edge. They're given where they lie in the gap and both charges keep the carrier on the defect, and don't show that it glows. A width is at half height, for a Gaussian. It takes one vibration along the line for all those in the cell, and so is narrower than they would give wherever soft and stiff ones both take part. A cross-section is for direct capture by many phonons alone, into one final structure, and is the coefficient over √(3kT/m), with the density-of-states mass. It leaves out capture through excited or hydrogen-like states, other vibrations, Auger capture and light, so a real one can be far larger. The carrier is taken to be in its band, though many oxides trap holes by themselves. A host's atom between the sites, with an empty site beside it, has sometimes just swung aside by about 1 Å, with its bonds whole. A small v is a vacancy.", "notes_with_values_in_HSE06_unless_they_name_another_method": ["In this host HSE06 traps a hole with no defect, about 0.11 eV from its band's edge. So a defect binds one only by as much as its level is deeper than that.", "Some of these results are doubtful; see the notes after them."], "band_gap_eV": {"HSE06": 5.72, "DD-r²SCAN": 6.58, "HISS": 6.58, "r²SCAN": 4.59}, "level_above_valence_band_eV": {"HSE06": 0.54, "DD-r²SCAN": 1.02, "HISS": 1.06, "r²SCAN": -0.07}, "distance_between_the_minima_u½Å": {"HSE06": 3.23, "DD-r²SCAN": 3.36, "HISS": 3.46, "r²SCAN": 2.37}, "longest_move_of_an_atom_Å": {"HSE06": 0.16, "DD-r²SCAN": 0.17, "HISS": 0.17, "r²SCAN": 0.12}, "part_of_each_relaxation_energy_from_ions_beyond_the_cell_eV": 0.28, "states": [{"charge": 1, "net_spin_μB": 1, "structure_in_HSE06": "One O lies between the sites, with 1 O at 1.42 Å, 2 Hf at 2.12 to 2.26 Å and 1 Y at 2.90 Å. One F lies 0.86 Å from a 4-fold site of O, with 2 Hf at 2.06 to 2.18 Å, 5 O at 2.16 to 2.56 Å and 1 Y at 2.24 Å. One Y lies on a 7-fold site of Hf, with 7 O at 2.12 to 2.90 Å and 1 F at 2.24 Å.", "relaxation_is_a_rough_one_from_an_extended_curve_in": "HSE06, DD-r²SCAN, HISS and r²SCAN", "relaxation_energy_eV": {"HSE06": 0.98, "DD-r²SCAN": 1.22, "HISS": 1.4, "r²SCAN": 0.65}, "phonon_energy_meV": {"HSE06": 27, "DD-r²SCAN": 28, "HISS": 28, "r²SCAN": 17}, "Huang_Rhys_factor": {"HSE06": 29.0, "DD-r²SCAN": 37.0, "HISS": 43.0, "r²SCAN": 24.0}}, {"charge": 0, "net_spin_μB": 0, "structure_in_HSE06": "One O lies between the sites, with 1 O at 1.42 Å, 2 Hf at 2.12 to 2.30 Å and 1 Y at 2.95 Å. One F lies 0.81 Å from a 4-fold site of O, with 2 Hf at 2.05 to 2.11 Å, 5 O at 2.13 to 2.64 Å and 1 Y at 2.23 Å. One Y lies on a 7-fold site of Hf, with 7 O at 2.12 to 2.95 Å and 1 F at 2.23 Å.", "relaxation_energy_eV": {"HSE06": 1.35, "DD-r²SCAN": 1.41, "HISS": 1.49, "r²SCAN": 0.89}, "phonon_energy_meV": {"HSE06": 30, "DD-r²SCAN": 30, "HISS": 30, "r²SCAN": 30}, "Huang_Rhys_factor": {"HSE06": 39.0, "DD-r²SCAN": 41.0, "HISS": 43.0, "r²SCAN": 24.0}}], "electron_capture": {"reaction": "Y_Hf–F_i(+1) + e⁻ → Y_Hf–F_i(0)", "centre": "attractive", "energy_released_eV": {"HSE06": 5.18, "DD-r²SCAN": 5.56, "HISS": 5.51, "r²SCAN": 4.65}, "barrier_rests_on_an_extended_curve_in": "r²SCAN", "barrier_on_the_curves_eV": {"HSE06": "over 2.5", "DD-r²SCAN": "over 2.5", "HISS": "over 2.5"}, "Marcus's_barrier_eV": {"HSE06": "over 2.5", "DD-r²SCAN": "over 2.5", "HISS": "over 2.5", "r²SCAN": "over 2.5"}, "emitted_light_eV": {"HSE06": 3.83, "DD-r²SCAN": 4.15, "HISS": 4.03, "r²SCAN": 3.76}, "its_width_at_0_K_eV": {"HSE06": 0.56, "DD-r²SCAN": 0.56, "HISS": 0.56, "r²SCAN": 0.55}, "doubts_on_the_cross_section": "In HSE06 the capture releases over three times its relaxation energy, where one vibration gives far too little, and other routes usually take over. The coupling along the line is very weak, as it is where symmetry forbids it, so other vibrations, or a band just past the edge, may carry the capture. An attractive centre often captures much faster through its hydrogen-like states.", "direct_multiphonon_cross_section_at_300_K_cm²": {"HSE06": "under 1e-24", "DD-r²SCAN": "under 1e-24", "HISS": "under 1e-24", "r²SCAN": "under 1e-24"}, "in_HSE06": {"coupling_eV_per_u½Å": 0.0009, "coupling_taken_at": "Y_Hf–F_i(+1)", "Sommerfeld_factor_at_300_K": 10.0}}, "hole_capture": {"reaction": "Y_Hf–F_i(0) + h⁺ → Y_Hf–F_i(+1)", "centre": "neutral", "energy_released_eV": {"HSE06": 0.54, "DD-r²SCAN": 1.02, "HISS": 1.06, "r²SCAN": -0.07}, "barrier_rests_on_an_extended_curve_in": "HSE06, DD-r²SCAN, HISS and r²SCAN", "barrier_on_the_curves_eV": {"HSE06": 0.07, "DD-r²SCAN": 0.01, "HISS": 0.02}, "Marcus's_barrier_eV": {"HSE06": 0.08, "DD-r²SCAN": 0.02, "HISS": 0.03, "r²SCAN": 0.23}, "absorbed_light_that_frees_the_carrier_eV": {"HSE06": 1.89, "DD-r²SCAN": 2.43, "HISS": 2.55, "r²SCAN": 0.83}, "doubts_on_the_cross_section": "A value over 1.4e-14 cm² passes what s-wave scattering allows at 300 K, so it only shows that the capture is very fast.", "direct_multiphonon_cross_section_at_300_K_cm²": {"HSE06": 1.1e-14, "DD-r²SCAN": 8.4e-14, "HISS": 4.9e-14, "r²SCAN": 2.3e-17}, "its_range_among_the_hybrids_in_decades": 0.9, "in_HSE06": {"coupling_eV_per_u½Å": 0.054, "coupling_taken_at": "Y_Hf–F_i(+1)", "Sommerfeld_factor_at_300_K": 1.0, "coefficient_at_300_K_cm³_per_s": 7.4e-08, "cross_section_cm²": {"150 K": 8.4e-15, "450 K": 1.4e-14}, "its_activation_energy_near_300_K_eV": 0.01}}, "agreement_between_methods": {"the_level_lies": {"in the gap's lower half": "HSE06, DD-r²SCAN and HISS", "outside the gap": "r²SCAN"}, "the_lower_barrier_on_the_curves_is": {"the hole's": "HSE06, DD-r²SCAN, HISS and r²SCAN"}, "the_electron's_capture_is": {"inverted": "HSE06, DD-r²SCAN, HISS and r²SCAN"}, "the_hole's_capture_is": {"not inverted": "HSE06, DD-r²SCAN, HISS and r²SCAN"}, "range_of_λ_among_the_hybrids_as_percent_of_its_mean": 21}, "atoms_in_HSE06": {"orbital_that_takes_the_carrier": "By Löwdin's projections at x = 0.5 and one k-point, which can make like atoms differ, it has 61% on O8 (mostly p) and 14% on O10 (mostly p), and 6% on the half of the atoms that is furthest from the defect.", "bonds_and_near_distances_that_change_most_Å_from_+1_to_0": ["Hf1–O8 2.278 → 2.114", "O8–Y1 2.356 → 2.229", "Hf4–O8 2.095 → 1.981", "O12–Hf4 2.092 → 2.187", "Hf4–O11 2.140 → 2.230", "O4–Y1 2.223 → 2.313"], "columns": "atom | place at x = 0, in Å from the defect's middle | move to x = 1, in Å | moments at x = 0 and 1, in μB | Bader charges likewise", "nearest_atoms": ["O1 | 1.49 -0.32 0.20 | 0.04 -0.01 -0.01 | 0.00 0.00 | -0.67 -0.67", "F1 | -0.55 -0.26 0.92 | 0.09 0.01 0.04 | 0.01 0.00 | -0.79 -0.79", "O2 | 2.79 -0.76 -0.14 | 0.03 -0.03 -0.02 | 0.00 0.00 | -0.79 -0.80", "Hf1 | -1.57 -1.87 1.72 | -0.03 0.05 -0.07 | 0.01 0.00 | 2.79 2.78", "O3 | -2.83 1.50 -1.33 | 0.02 0.09 -0.05 | 0.01 0.00 | -1.36 -1.37", "Hf2 | 1.21 -2.23 -0.69 | -0.01 -0.01 0.00 | 0.00 0.00 | 2.72 2.72", "Hf3 | 0.92 0.90 2.02 | 0.02 0.00 0.01 | 0.00 0.00 | 2.79 2.79", "O4 | 0.23 2.06 -2.29 | -0.02 -0.01 0.01 | 0.00 0.00 | -1.41 -1.41", "O5 | -1.75 -0.21 -3.05 | -0.02 -0.01 0.01 | 0.00 0.00 | -1.36 -1.36", "O6 | -0.19 2.07 0.40 | -0.01 -0.01 0.01 | 0.00 0.00 | -1.40 -1.40", "O7 | 0.63 -0.77 -2.13 | -0.01 0.00 0.01 | 0.00 0.00 | -1.41 -1.41", "O8 | -2.17 -1.30 -0.41 | -0.01 0.07 0.11 | 0.75 0.00 | -0.86 -1.36", "O9 | -0.29 -0.73 3.25 | 0.01 0.02 0.02 | 0.00 0.00 | -1.40 -1.40", "Hf4 | -4.05 -2.20 -0.62 | 0.15 0.04 0.01 | 0.00 0.00 | 2.75 2.75", "O10 | -2.68 -3.56 -1.30 | -0.05 -0.14 0.01 | 0.14 0.00 | -1.29 -1.36", "O11 | -5.03 -3.22 -2.23 | 0.02 0.02 -0.01 | 0.00 0.00 | -1.41 -1.41", "O12 | -5.51 -3.31 0.38 | 0.03 0.02 0.00 | 0.00 0.00 | -1.40 -1.41"]}, "curves_in_HSE06": {"columns": "x | Q in u½Å | the cell's energy in eV above its own minimum, of Y_Hf–F_i(+1) | of Y_Hf–F_i(0). Brackets mark a point that the curve leaves out, as one charge's electrons are changing their state there or before it, and a dash one that wasn't obtained.", "points": ["-1.64 | -5.29 | 2.603 | 7.051", "-1.21 | -3.90 | 1.403 | 5.006", "-0.80 | -2.57 | 0.605 | 3.359", "-0.40 | -1.29 | 0.150 | 2.066", "0.00 | 0.00 | 0.000 | 1.071", "0.25 | 0.81 | 0.056 | 0.609", "0.50 | 1.62 | 0.212 | 0.274", "0.75 | 2.42 | 0.424 | 0.069", "1.00 | 3.23 | (0.548) | 0.000", "1.36 | 4.38 | (0.706) | 0.146", "1.72 | 5.56 | (1.145) | 0.609", "2.08 | 6.74 | (1.916) | 1.410", "2.46 | 7.94 | – | 2.613"]}, "host_crystal": {"primitive_cell_Å": ["5.1136 0.0000 -0.0068", "0.0000 5.1816 0.0000", "-0.8647 0.0000 5.2237"], "supercell_matrix": [[-1, 2, -1], [1, 2, 1], [2, -1, -1]], "nearest_image_Å": 12.4, "means_over_directions_in_r²SCAN": {"optical_permittivity": 4.55, "static_permittivity": 17.6, "mean_longitudinal_optical_phonon_meV": 83}, "masses_of_one_band_and_valley_in_HSE06": {"electron": {"density_of_states": 1.6, "harmonic_mean": 1.3}, "hole": {"density_of_states": 3.1, "harmonic_mean": 2.7}}}, "notes_on_the_results": {"notes_with_values_in_HSE06_unless_they_name_another_method": ["The search for starts, in HSE06 or r²SCAN, met a state well under its own lowest Y_Hf–F_i(+1), at this charge or another, in which the host had rearranged further or another defect had formed. That state wasn't taken as a start.", "This Y_Hf–F_i(0) lies 1.61 eV above the lowest that was found at that charge, which is no longer the defect as it's named. The level between the two charges' lowest states is at -1.07 eV from the valence band's edge.", "The search for starts, in HSE06 or r²SCAN, met a state well under its own lowest Y_Hf–F_i(0), at this charge or another, in which the host had rearranged further or another defect had formed. That state wasn't taken as a start.", "In r²SCAN the level lies outside the gap, so one of the two charges would give up its carrier to a band.", "With no defect, this host traps two holes in HSE06 as an O–O bond, and this level is little deeper than that, if at all. "]}, "run_times": ["HSE06 relaxation and search for lower electronic states in our DFT code, 3 runs (145 atoms): 30 to 39 s each on one H100.", "HSE06 in our DFT code: both charges' relaxations, the points of both curves, and the searches for lower electronic states (145 atoms): 258 s on one H100.", "HSE06 relaxation of the perfect supercell, and band edges in the primitive cell, in our DFT code (144 atoms): 19 s on one H200.", "HSE06 electron–phonon couplings with the band edges in our DFT code (145 atoms): 126 s on one H100.", "DD-r²SCAN in our DFT code: both charges' relaxations, the points of both curves, and the searches for lower electronic states (145 atoms): 366 s on one H100.", "DD-r²SCAN relaxation of the perfect supercell, and band edges in the primitive cell, in our DFT code (144 atoms): 26 s on one H200.", "HISS in our DFT code: both charges' relaxations, the points of both curves, and the searches for lower electronic states (145 atoms): 417 s on one H100.", "HISS relaxation of the perfect supercell, and band edges in the primitive cell, in our DFT code (144 atoms): 49 s on one H200.", "r²SCAN in our DFT code: both charges' relaxations, the points of both curves, and the searches for lower electronic states (145 atoms): 1,171 s on 32 vCPUs (Intel Xeon 6975P-C).", "r²SCAN relaxation of the perfect supercell, and band edges in the primitive cell, in our DFT code (144 atoms): 21 s on 32 vCPUs (AMD EPYC)."]}